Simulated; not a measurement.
{"material": "amorphous SiO₂/largely crystalline HfO₂ with an oxide layer of Nd, at 3.6×10¹⁴ cations/cm²", "family": "thinner and thicker dipole layers between amorphous silica and largely crystalline hafnia", "design": {"dopant": "Nd", "codopant": null, "share": 50, "cations": 4}, "added_cations_1e14_per_cm2": {"Nd": 3.63}, "method": "Learned potentials made this structure. NEP89 quenched the two films, and PET-MAD relaxed them, and then, with every mass set to 25 u, melted the middle of the stack at 5000 K, held it at 3200 K for 4.5 ps, cooled it to 1400 K in 9 ps and then to 100 K, and relaxed it. r²SCAN in our DFT code at 500 eV (PAW, Γ point, dipole correction) then relaxed it for up to 12 steps, towards 0.12 eV/Å. Atoms tagged 0 stayed where the potentials put them, and those tagged 2 moved as one body. The undoped stacks' and crystalline oxides' values were calculated beforehand in our DFT code, with the same PAW files. A threshold shift is the vacuum step of a blank, which is the same stack with a layer of HfO₂, less this stack's. The learned potential is poor for open 4f shells, so it melted La in place of Nd, and only the DFT relaxation tells the two apart. There Nd is trivalent, with its 4f electrons held in the core, so their levels are left out of the gap. The blank's layer has as many cations as this one. What HSE06 adds to the blank is taken from a blank with eight. No cell was tested for whether bonds still join the silica to the hafnia.", "check_against_measurements": "At this dose the method failed its check. With La, Al and Y, mean shifts from the blank were 0.165 V off, where predicting no shift gives 0.166, though the three came out in the measured order. From the stack with no layer, which wasn't the check's zero, they were 0.05 V off. The measured values were interpolated or scaled from other doses, and the other elements and quantities are unchecked at this one. No measured shift was compared for Nd.", "limits": "There is no silicon channel, gate metal or fixed charge, and the layer was put at the interface by hand. The potentials have no explicit long-range electrostatics. PET-MAD's energies favour large dipoles more than r²SCAN's do, so it probably exaggerates differences between layers. The slab's free faces can set its gap. The melt's height is fixed by an assumed volume for each oxide, which the added thickness mostly repeats.", "note": "This is one small glass. Its step scatters from glass to glass by 0.6 to 1.2 V, depending on the layer, so only the mean of many is a prediction. A state's shares are as our DFT code divides it among the atoms, and another division would give other shares.", "caution": "Some of these results are doubtful; see the notes after them.", "zero_of_the_shifts": "The blank only adds HfO₂ to HfO₂, which should shift nothing, yet its vacuum step lies 0.21 ± 0.05 V from that of the stack with no layer, for an unknown cause. So the zero of these shifts is unsure by about that much, and those from the blank were mostly more negative than the measured ones.", "threshold_shift_of_all_cells_V": {"mean": -0.3, "standard_error": 0.073, "cells": 127, "mean_from_the_stack_with_no_layer": -0.086}, "r2SCAN": {"vacuum_step_hafnia_less_silica_eV": -1.151, "slab_gap_eV": 4.43, "highest_filled_state_shares": {"O": 0.95, "Si": 0.02, "Hf": 0.0, "Nd": 0.02}, "lowest_empty_state_shares": {"O": 0.45, "Si": 0.0, "Hf": 0.49, "Nd": 0.05}, "threshold_shift_V": -0.462, "largest_force_left_eV_per_angstrom": 0.1, "dopants": {"Nd": {"effective_coordination_number": 5.08, "oxygen_bond_angstrom": 2.367, "share_of_its_oxygens_on_Si": 0.42, "share_of_its_oxygens_on_Hf": 0.68}}, "Si_O_Si_bridges": 44, "oxygens_on_one_Si": 9, "O_O_bonds": 0}, "structure_from_the_learned_potentials": {"cell_angstrom": [10.5, 10.5, 28.0], "elements": "O O O O O O Si O O O O Si O Si O O O O O O Si Si O O O Si O O Si Si O O Si O O O Si Si O O O Si O Si O Si O O O O O Si Si Si O O Si Si O Si O Si O Si O O O Si O O O Si O Hf Hf O O Hf O Hf Hf O O Hf O O Hf O O O O O Hf Hf Hf O O O O O O Hf O Hf O O O Hf O Hf O Hf Hf Hf O O Hf O O O O O O Hf O O O O O O O O Hf O O O Hf Hf O O Hf Hf O O Nd O O O O O O Nd Nd Nd", "tags": "0111001010010010101010111001010000101100101101000110011100100100110111011222112211222222211111112221222212221112211111212111122211211221212221111111111111", "positions_angstrom": [[5.513, 0.102, 5.598], [9.512, 0.826, 9.986], [1.895, 9.117, 11.229], [6.577, 6.974, 10.248], [1.048, 9.253, 6.362], [4.401, 6.578, 8.486], [4.386, 3.414, 9.765], [0.268, 1.223, 5.557], [0.509, 4.1, 13.421], [9.171, 1.807, 7.543], [7.974, 6.078, 5.429], [5.947, 1.156, 11.275], [6.774, 4.021, 6.407], [9.333, 6.546, 8.171], [8.516, 10.471, 12.535], [2.059, 8.61, 8.676], [8.271, 8.208, 11.811], [5.366, 3.629, 8.489], [9.22, 6.721, 9.768], [2.837, 3.448, 9.049], [5.342, 7.575, 9.387], [8.251, 4.642, 6.208], [4.543, 4.533, 10.922], [8.338, 5.574, 11.927], [6.333, 0.013, 10.159], [6.03, 10.327, 8.612], [4.247, 4.987, 6.444], [7.391, 1.946, 11.389], [10.263, 1.562, 8.696], [2.65, 8.25, 10.108], [8.074, 7.434, 7.616], [4.642, 2.486, 6.19], [9.298, 1.867, 5.923], [9.106, 3.44, 5.486], [9.836, 2.133, 12.25], [2.879, 0.58, 6.097], [9.004, 8.898, 13.158], [1.733, 5.904, 11.574], [4.71, 0.629, 8.072], [7.489, 8.835, 5.502], [4.794, 2.044, 10.556], [4.408, 0.924, 6.482], [2.414, 6.696, 10.357], [0.776, 2.627, 12.778], [7.22, 0.104, 7.559], [4.381, 4.891, 12.545], [5.75, 8.758, 8.375], [9.016, 5.047, 7.597], [2.831, 7.26, 6.541], [1.791, 2.57, 11.472], [2.721, 8.514, 13.619], [1.318, 0.357, 6.478], [1.547, 7.996, 7.268], [1.534, 3.435, 10.092], [4.409, 3.643, 13.563], [0.938, 4.804, 10.724], [7.268, 7.373, 6.183], [4.265, 6.544, 6.864], [8.789, 9.559, 14.768], [5.257, 3.793, 6.876], [1.049, 0.831, 8.014], [8.086, 6.828, 10.953], [5.643, 7.14, 6.222], [7.098, 10.354, 5.947], [5.579, 0.426, 12.663], [4.278, 8.366, 10.396], [0.276, 7.023, 7.551], [8.832, 1.163, 11.448], [5.271, 6.174, 12.91], [0.281, 2.969, 9.228], [8.124, 0.929, 5.285], [1.453, 8.479, 12.679], [4.203, 4.438, 16.964], [0.425, 1.96, 22.284], [0.426, 7.215, 22.282], [5.678, 3.113, 22.706], [0.627, 8.69, 15.648], [5.896, 3.324, 17.431], [9.179, 8.364, 22.707], [9.176, 9.8, 21.179], [0.139, 0.237, 14.998], [9.196, 10.43, 19.0], [2.17, 8.362, 22.709], [7.425, 7.216, 22.287], [7.425, 0.711, 20.698], [3.925, 0.71, 20.696], [2.176, 4.549, 21.186], [5.676, 8.364, 22.715], [9.176, 5.922, 22.656], [5.748, 4.715, 19.085], [5.776, 9.829, 19.007], [7.739, 7.664, 17.234], [9.348, 5.27, 13.622], [1.81, 8.8, 17.329], [7.426, 0.714, 18.59], [8.318, 3.861, 14.466], [7.429, 3.437, 20.891], [3.926, 5.962, 20.701], [0.429, 5.953, 20.703], [3.841, 9.5, 17.112], [0.427, 3.428, 20.893], [3.925, 7.213, 22.287], [5.673, 0.673, 22.652], [2.174, 9.798, 21.177], [1.168, 0.299, 16.659], [0.425, 8.677, 20.884], [2.178, 5.92, 22.657], [5.677, 4.553, 21.181], [2.52, 6.94, 17.71], [5.833, 8.788, 17.006], [5.429, 7.07, 18.128], [5.675, 9.801, 21.183], [9.179, 4.551, 21.185], [7.286, 6.081, 18.497], [5.428, 2.194, 15.845], [9.69, 5.688, 15.782], [3.961, 0.533, 18.561], [7.022, 10.407, 16.824], [2.174, 3.11, 22.714], [9.435, 1.67, 15.661], [3.926, 3.436, 20.896], [9.116, 5.16, 19.019], [2.178, 4.73, 19.119], [3.897, 5.724, 18.471], [2.912, 1.946, 17.767], [9.174, 0.67, 22.651], [3.926, 8.684, 20.898], [0.425, 0.704, 20.699], [0.05, 7.507, 17.807], [7.291, 4.804, 16.961], [7.424, 5.963, 20.703], [5.572, 1.862, 18.728], [9.402, 7.673, 16.017], [9.176, 3.112, 22.711], [5.674, 5.922, 22.655], [5.832, 8.946, 15.029], [7.426, 1.967, 22.28], [0.491, 5.622, 18.414], [7.425, 8.684, 20.896], [2.174, 0.668, 22.649], [3.924, 1.963, 22.282], [8.995, 3.66, 16.344], [2.128, 9.973, 19.037], [0.794, 6.965, 12.394], [4.947, 8.393, 13.027], [2.807, 5.392, 12.627], [9.081, 7.356, 13.966], [0.275, 3.834, 17.353], [7.926, 2.484, 17.703], [0.148, 9.359, 13.11], [1.337, 1.611, 13.948], [6.992, 0.825, 14.653], [0.588, 1.589, 18.449], [3.285, 2.893, 15.344]]}, "structure_after_r2SCAN": {"cell_angstrom": [10.5, 10.5, 28.0], "elements": "O O O O O O Si O O O O Si O Si O O O O O O Si Si O O O Si O O Si Si O O Si O O O Si Si O O O Si O Si O Si O O O O O Si Si Si O O Si Si O Si O Si O Si O O O Si O O O Si O Hf Hf O O Hf O Hf Hf O O Hf O O Hf O O O O O Hf Hf Hf O O O O O O Hf O Hf O O O Hf O Hf O Hf Hf Hf O O Hf O O O O O O Hf O O O O O O O O Hf O O O Hf Hf O O Hf Hf O O Nd O O O O O O Nd Nd Nd", "tags": "0111001010010010101010111001010000101100101101000110011100100100110111011222112211222222211111112221222212221112211111212111122211211221212221111111111111", "positions_angstrom": [[5.513, 0.102, 5.598], [9.486, 0.856, 9.973], [1.891, 9.173, 11.208], [6.575, 6.949, 10.166], [1.048, 9.253, 6.362], [4.401, 6.578, 8.486], [4.366, 3.487, 9.746], [0.268, 1.223, 5.557], [0.464, 4.246, 13.259], [9.171, 1.807, 7.543], [7.974, 6.078, 5.429], [5.908, 1.258, 11.216], [6.774, 4.021, 6.407], [9.333, 6.546, 8.171], [8.363, 10.566, 12.433], [2.059, 8.61, 8.676], [8.216, 8.307, 11.686], [5.366, 3.629, 8.489], [9.24, 6.769, 9.754], [2.837, 3.448, 9.049], [5.327, 7.583, 9.379], [8.251, 4.642, 6.208], [4.528, 4.678, 10.817], [8.318, 5.661, 11.867], [6.317, 0.082, 10.148], [6.03, 10.327, 8.612], [4.247, 4.987, 6.444], [7.342, 2.071, 11.31], [10.263, 1.562, 8.696], [2.657, 8.288, 10.112], [8.074, 7.434, 7.616], [4.642, 2.486, 6.19], [9.298, 1.867, 5.923], [9.106, 3.44, 5.486], [9.789, 2.155, 12.243], [2.879, 0.58, 6.097], [8.892, 9.024, 13.036], [1.716, 5.912, 11.597], [4.71, 0.629, 8.072], [7.489, 8.835, 5.502], [4.729, 2.128, 10.554], [4.408, 0.924, 6.482], [2.474, 6.754, 10.462], [0.716, 2.747, 12.698], [7.22, 0.104, 7.559], [4.417, 5.063, 12.432], [5.75, 8.758, 8.375], [9.016, 5.047, 7.597], [2.831, 7.26, 6.541], [1.741, 2.635, 11.42], [2.588, 8.61, 13.619], [1.318, 0.357, 6.478], [1.547, 7.996, 7.268], [1.518, 3.489, 10.036], [4.656, 3.818, 13.403], [0.951, 4.889, 10.621], [7.268, 7.373, 6.183], [4.265, 6.544, 6.864], [8.687, 9.71, 14.633], [5.257, 3.793, 6.876], [1.049, 0.831, 8.014], [8.058, 6.899, 10.884], [5.643, 7.14, 6.222], [7.098, 10.354, 5.947], [5.49, 0.53, 12.586], [4.285, 8.437, 10.367], [0.276, 7.023, 7.551], [8.762, 1.254, 11.388], [5.14, 6.462, 12.706], [0.263, 2.99, 9.195], [8.124, 0.929, 5.285], [1.353, 8.552, 12.636], [4.057, 4.645, 16.636], [0.271, 2.235, 21.981], [0.272, 7.49, 21.979], [5.524, 3.388, 22.403], [0.532, 8.867, 15.398], [5.743, 3.536, 17.16], [9.026, 8.64, 22.404], [9.023, 10.075, 20.875], [-0.018, 0.45, 14.807], [9.064, 10.708, 18.716], [2.017, 8.638, 22.405], [7.271, 7.491, 21.984], [7.271, 0.986, 20.395], [3.771, 0.986, 20.392], [2.022, 4.824, 20.882], [5.522, 8.639, 22.412], [9.022, 6.197, 22.353], [5.568, 4.94, 18.783], [5.62, 10.066, 18.715], [7.592, 7.89, 17.039], [9.373, 5.503, 13.513], [1.672, 9.013, 17.077], [7.284, 0.948, 18.32], [8.287, 4.172, 14.327], [7.275, 3.712, 20.588], [3.772, 6.237, 20.397], [0.275, 6.229, 20.4], [3.702, 9.71, 16.84], [0.273, 3.703, 20.59], [3.771, 7.488, 21.984], [5.519, 0.948, 22.349], [2.021, 10.073, 20.874], [0.905, 0.454, 16.491], [0.272, 8.953, 20.581], [2.025, 6.196, 22.354], [5.523, 4.828, 20.878], [2.333, 7.092, 17.3], [5.691, 8.996, 16.787], [5.246, 7.276, 17.832], [5.521, 10.076, 20.88], [9.026, 4.826, 20.881], [7.115, 6.29, 18.218], [5.306, 2.305, 15.638], [9.757, 5.942, 15.828], [3.82, 0.777, 18.247], [6.935, 10.575, 16.595], [2.02, 3.385, 22.41], [9.222, 1.862, 15.378], [3.772, 3.711, 20.593], [8.975, 5.396, 18.678], [1.998, 4.981, 18.802], [3.714, 5.93, 18.139], [2.778, 2.141, 17.371], [9.021, 0.945, 22.348], [3.773, 8.959, 20.595], [0.271, 0.979, 20.396], [-0.065, 7.857, 17.669], [7.132, 5.022, 16.685], [7.271, 6.238, 20.4], [5.419, 2.102, 18.48], [9.302, 7.936, 15.913], [9.022, 3.387, 22.408], [5.52, 6.197, 22.352], [5.763, 9.162, 14.813], [7.272, 2.242, 21.977], [0.338, 5.851, 17.996], [7.271, 8.96, 20.593], [2.02, 0.943, 22.346], [3.771, 2.238, 21.978], [8.861, 3.86, 16.193], [2.01, 10.251, 18.758], [0.751, 6.994, 12.394], [4.732, 8.644, 12.931], [2.776, 5.326, 12.635], [8.978, 7.509, 13.872], [0.14, 3.901, 17.15], [7.748, 2.704, 17.456], [0.033, 9.471, 12.922], [1.318, 1.804, 13.898], [6.896, 0.933, 14.498], [0.502, 1.805, 18.215], [3.27, 3.126, 15.04]]}, "notes_on_the_results": {"known_limit": "Where our DFT code holds a lanthanide's 4f shell in the core, it uses pslibrary's PAW files with an added f projector. That projector was set by agreement with VASP, so a repeat in VASP isn't wholly independent. "}, "run_times": ["melt and quench of 2 cells with the learned potential PET-MAD, 64 runs (154 atoms): 2,499 to 5,071 s each on 4 vCPUs (AMD EPYC, Intel Xeon).", "r²SCAN relaxation in our DFT code, 127 runs (154 atoms): 107 to 627 s each on 16 vCPUs (AMD EPYC, Intel Xeon).", "HSE06 single point in our DFT code, 4 runs (154 atoms): 523 to 857 s each on 16 vCPUs (AMD EPYC, Intel Xeon)."]}